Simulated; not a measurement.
{"formula": "MnAuGa", "space_group": "P-6m2", "property": "magnetic moments under pressure", "method": {"name": "r²SCAN, from cells of slightly less and more volume with the shape and atoms relaxed, at 0 K", "program": "dft", "known_error": "In our tests of r²SCAN on three strongly magnetic metals, the net moment's fall with pressure was within 12% of the measured one in two of them, but three times too small in YFe₂, and in 29 crystals whose d ln m/d ln V was 1 or more, another meta-GGA found no magnetic order in half, and typically differed by a factor of two in the rest."}, "notes": ["r²SCAN can give V, Cr or Mn moments that are too large, or that the real metal lacks, and may then make it far too soft. In one test, on ten metals in which a third or more of the atoms were of those elements and had at least 1 μB, three bulk moduli were 24 to 43% below the measured ones, and the rest within 18%.", "The values leave out spin–orbit coupling.", "The remaining notes are on the crystal's structure and ground state.", "r²SCAN can give a metal moments that are too large, or that the real one lacks, and can choose the wrong order.", "r²SCAN's large moments on Mn made several metals' volumes over 5% too large in our tests."], "values": {"log_moment_slope_with_log_volume": 0.4, "hydrostatic_bulk_modulus_GPa": 97.4}, "structure": {"cell": {"a": 4.372, "c": 2.993}, "sites": [["Mn", "1a", 0, 0, 0], ["Au", "1d", "1/3", "2/3", 0.5], ["Ga", "1f", "2/3", "1/3", 0.5]], "relaxed_in": "r²SCAN", "starting_structure": "a calculated one from the Alexandria database"}, "ground_state": {"method": "r²SCAN", "program": "dft", "energy_above_hull_meV_per_atom": 41, "magnetic_order": "antiferromagnetic"}, "notes_on_the_results": {"notes": ["With 2% less and more volume (steps of 0.02 in ln V), and the shape and atoms relaxed, in the same magnetic order, the pressure changes by +2.04 and −1.85 GPa, which is a bulk modulus of 97.4 GPa. Each 1% of volume changes a by 0.22% and c by 0.56%.", "The integral of the spin density's size, which is 1.53 μB per atom, changes by −0.82% when squeezed and by +0.78% when stretched, so d ln m/d ln V is 0.40."]}, "run_times": {"this_property": ["r²SCAN relaxation in a fixed cell, 5 runs (12 atoms, 605 k-points, spin-polarised): from 14 s (1 step) to 73 s (3 steps) on 16 vCPUs, summing to 3.2 min."]}}